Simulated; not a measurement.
{"formula": "BiSiTe3", "space_group": "R-3", "property": "Seebeck coefficient against doping and temperature", "of": {"carriers": "holes"}, "method": {"name": "Boltzmann equation at a constant relaxation time, on HSE06's bands with spin–orbit coupling, as our own script fitted them to its levels and r²SCAN's", "program": "The DFT code and BoltzTraP2 26.3.1", "known_error": "In our tests on 16 doped crystals with gaps under 1 eV in r²SCAN, it missed 66 measured coefficients by 20 μV/K in the median, and nine in ten by under 70."}, "notes": ["BoltzTraP2 interpolated the bands from 122 k-points that symmetry leaves distinct, and misses further points near the edges by about 2 meV.", "The undoped values hang on the gap, and the coefficient above all on the assumption that electrons and holes have the same relaxation time. At 300 K they hold only for a perfect crystal, since a real one's defects can outnumber so few carriers.", "Each mass is that of one parabolic band with as many holes and the same conductivity or Seebeck coefficient. Those are of the holes alone, and count the undoped crystal's own among them.", "The values without an axis are for grains of all orientations side by side.", "While one sign of carrier conducts, the coefficient depends on how the relaxation time changes with energy, and not on its length. The second set of values has scattering in proportion to the density of states, which in doped crystals missed measurements by more, nearly always falling short, and sometimes had the wrong sign.", "Doping only moves the Fermi level in the static crystal's bands, which is crude at 10²¹ per cm³. Phonon drag and polarons are left out, and whether the crystal can be so doped or so heated isn't calculated.", "The remaining notes are on the crystal's structure and ground state.", "The ground state's two gaps alone don't show whether spin–orbit coupling has inverted the bands.", "Without spin–orbit coupling, the gap in r²SCAN+rVV10 of a compound of Pb, Bi or Po can be far wider than the real one, as it is in PbTe and Bi₂Te₃.", "With spin–orbit coupling a gap in r²SCAN+rVV10 is usually too narrow, unless the bands are inverted, so it needn't be nearer the real one than the gap without."], "caution": "Some of these results are doubtful; see the notes after them.", "values": {"net_doping_per_cm3": [1e+18, 1e+19, 1e+20, 1e+21], "seebeck_coefficient_microvolt_per_K": {"300 K": [336, 174, 94, 29], "600 K": [372, 308, 162, 51], "900 K": [-13, 311, 212, 68]}, "seebeck_coefficient_with_scattering_by_density_of_states_microvolt_per_K": {"300 K": [239, 77, 36, 0], "600 K": [143, 178, 72, 1], "900 K": [-162, 112, 109, 7]}, "seebeck_coefficient_by_axis_microvolt_per_K": {"a": {"300 K": [331, 174, 102, 31], "600 K": [324, 316, 171, 54], "900 K": [-95, 290, 220, 72]}, "c": {"300 K": [344, 175, 80, 23], "600 K": [462, 294, 145, 42], "900 K": [350, 354, 194, 57]}}, "conductivity_over_relaxation_time_1e18_per_ohm_m_s": {"300 K": [0.08, 0.69, 5.2, 43], "600 K": [0.071, 0.58, 5.2, 41], "900 K": [0.32, 0.59, 4.9, 37]}, "conductivity_over_relaxation_time_by_axis_1e18_per_ohm_m_s": {"a": {"300 K": [0.074, 0.62, 5.0, 47], "600 K": [0.07, 0.54, 5.1, 44], "900 K": [0.39, 0.6, 4.9, 40]}, "c": {"300 K": [0.094, 0.84, 5.8, 36], "600 K": [0.073, 0.66, 5.4, 34], "900 K": [0.18, 0.58, 4.9, 30]}}, "undoped_seebeck_coefficient_microvolt_per_K": {"300 K": -326, "600 K": -176, "900 K": -92}, "undoped_seebeck_coefficient_with_scattering_by_density_of_states_microvolt_per_K": {"300 K": -500, "600 K": -287, "900 K": -188}, "undoped_seebeck_coefficient_by_axis_microvolt_per_K": {"a": {"300 K": -464, "600 K": -268, "900 K": -166}, "c": {"300 K": 395, "600 K": 345, "900 K": 314}}, "undoped_conductivity_over_relaxation_time_1e18_per_ohm_m_s": {"300 K": 0.00035, "600 K": 0.048, "900 K": 0.34}, "undoped_conductivity_over_relaxation_time_by_axis_1e18_per_ohm_m_s": {"a": {"300 K": 0.00044, "600 K": 0.061, "900 K": 0.43}, "c": {"300 K": 0.00017, "600 K": 0.021, "900 K": 0.16}}, "undoped_carriers_of_each_sign_per_cm3": {"300 K": 1200000000000000.0, "600 K": 2.4e+17, "900 K": 2.2e+18}, "fermi_level_below_the_valence_band_top_eV": {"300 K": [-0.03, 0.04, 0.17, 0.47], "600 K": [-0.14, -0.02, 0.14, 0.45], "900 K": [-0.21, -0.1, 0.1, 0.43]}, "conductivity_mass_in_electron_masses": {"300 K": [0.35, 0.41, 0.54, 0.66], "600 K": [0.47, 0.48, 0.54, 0.7], "900 K": [0.54, 0.54, 0.57, 0.77]}, "seebeck_mass_in_electron_masses": {"300 K": [0.29, 0.35, 0.72, 0.95], "600 K": [0.51, 0.55, 0.74, 0.86], "900 K": [0.67, 0.68, 0.77, 0.77]}, "highest_power_factor_over_relaxation_time_1e10_W_per_m_K2_s": {"300 K": 5.0, "600 K": 16, "900 K": 27}, "doping_at_that_power_factor_per_cm3": {"300 K": 2e+20, "600 K": 3e+20, "900 K": 3e+20}, "seebeck_coefficient_at_that_power_factor_microvolt_per_K": {"300 K": 74, "600 K": 110, "900 K": 139}, "with_a_coefficient_of_at_least_100_microvolt_per_K": {"highest_power_factor_over_relaxation_time_1e10_W_per_m_K2_s": {"300 K": 4.2}, "doping_at_that_power_factor_per_cm3": {"300 K": 8e+19}, "seebeck_coefficient_at_that_power_factor_microvolt_per_K": {"300 K": 100}}, "gap_of_these_bands_eV": 0.39}, "structure": {"cell": {"a": 7.302, "c": 21.84}, "sites": [["Bi", "6c", 0, 0, 0.1671], ["Si", "6c", 0, 0, 0.4471], ["Te", "18f", 0.002, 0.3272, 0.591]], "relaxed_in": "r²SCAN+rVV10", "starting_structure": "a calculated one from the Open Quantum Materials Database"}, "ground_state": {"method": "r²SCAN+rVV10", "program": "dft", "energy_above_hull_meV_per_atom": 0, "magnetic_order": "none"}, "notes_on_the_results": {"notes": ["The bands are r²SCAN's, corrected by a fit to HSE06's own levels at 34 k-points. Near the edges the fit misses a point that is left out of it by about 1 meV, on average.", "The bands have a gap of 0.39 eV, against a gap of 0.29 eV in r²SCAN with spin–orbit coupling.", "Within 0.3 eV of their top, the valence bands have maxima at the zone-boundary point k = (0, 0, 1.5) (one valley). Here k is in the reciprocal axes of the conventional cell. Valleys with a barrier of under 15 meV between them count as one.", "The undoped crystal's own electrons and holes change the coefficient by 10 μV/K or more up to 10¹⁸ per cm³ at 600 K and up to 10¹⁹ at 900 K, and the second set's often at heavier doping and lower temperature too. Those values, of which some even have their sign reversed, hang on the gap, and on giving electrons and holes the same relaxation time.", "The highest power factor is sought among the dopings of 10¹⁷ to 10²¹ per cm³ that give the coefficient the carriers' own sign, and leave the Fermi level within 0.5 eV of the gap. At 300 K its coefficient is under 100 μV/K in size, so the carriers' own conduction of heat would leave a poor thermoelectric."]}, "run_times": {"this_property": ["r²SCAN single point, 2 runs (10 atoms): 7 s (32 k-points) and 12 s (5×5×5 k-mesh) on 4 vCPUs (AMD EPYC).", "r²SCAN single point with band energies, 2 runs (10 atoms, 32 k-points): 7 s (bands at 4 k-points) and 21 s (bands at 51 k-points) on 4 vCPUs (AMD EPYC).", "r²SCAN+SOC single point with band energies, 5 runs (10 atoms, 32 k-points): from 9 s (bands at 4 k-points) to 43 s (bands at 100 k-points) on 16 vCPUs (AMD EPYC), summing to 1.7 min.", "Gaussian-process model of a hybrid's correction to the bands, 3 runs: 1 to 2 s each on 4 vCPUs (AMD EPYC), summing to 5 s.", "HSE06+SOC single point with band energies, 2 runs (10 atoms, 16 k-points, light settings): 82 s (bands at 12 k-points) and 2.1 min (bands at 18 k-points) on 32 vCPUs (AMD EPYC).", "BoltzTraP2, band interpolation and Boltzmann transport (10 atoms, 5 bands, 122 irreducible k-points): 9 s on 4 vCPUs (AMD EPYC).", "BoltzTraP2, band interpolation and search for valleys (10 atoms, 5 bands, 122 irreducible k-points): 7 s on 4 vCPUs (AMD EPYC).", "Together these used 2.4 vCPU-hours."]}}